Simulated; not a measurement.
{"formula": "LaYAg2Sn2", "space_group": "P3m1", "property": "band gap", "method": {"name": "HSE06, without phonons or spin–orbit coupling, but for the values that name the coupling", "program": "dft", "known_error": "In our tests HSE06 closed several narrow gaps, of up to 0.3 eV, and an optical one of 0.75 eV. A zero can also be false where the real crystal has a lower symmetry."}, "structure": {"cell": {"a": 4.753, "c": 7.761}, "sites": [["La", "1a", 0, 0, 0], ["Y", "1a", 0, 0, 0.4971], ["Ag", "1b", "1/3", "2/3", 0.3199], ["Ag", "1c", "2/3", "1/3", 0.7715], ["Sn", "1b", "1/3", "2/3", 0.7092], ["Sn", "1c", "2/3", "1/3", 0.229]], "relaxed_in": "r²SCAN", "starting_structure": "a calculated one from the Open Quantum Materials Database"}, "values": {"band_gap_eV": 0.0, "band_gap_with_spin_orbit_eV": 0.0}, "ground_state": {"method": "r²SCAN", "program": "dft", "energy_above_hull_meV_per_atom": 1, "band_gap_eV": 0.0, "band_gap_with_spin_orbit_eV": 0.0, "magnetic_order": "none"}, "notes_on_the_results": {"notes": ["When HSE06 is made self-consistent with spin–orbit coupling, any gap is still under 0.05 eV."]}, "run_times": {"this_property": ["HSE06 single point with band energies (6 atoms, 144 k-points, bands at 1 k-point): 49 s on 16 vCPUs (AMD EPYC).", "HSE06+SOC single point with band energies (6 atoms, 144 k-points, bands at 1 k-point): 3.5 min on 16 vCPUs (AMD EPYC).", "Together these used 69 vCPU-minutes."]}}